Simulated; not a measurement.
{"material": "Lu₃Si₅ on Ga₂AsP(001)", "family": "semiconductors under one contact", "design": {"semiconductor": "Ga2AsP", "face": "(001)", "contact": "Lu3Si5"}, "name": "Lu₃Si₅ on Ga₂AsP(001)", "semiconductor": "Ga2AsP", "semiconductor_face": "(001)", "contact": "Lu3Si5", "contact_structure": "AlB₂ type with ordered vacancies", "contact_space_group": "P-62m", "spin": "none, so any magnetic order is left out", "terminating_element": null, "segregated_element": null, "method": "Periodic cells of alternating semiconductor and contact, each with two interfaces and its own orientation of the contact, which takes the strain. The learned potential PET-MAD chose each cell's endings and arrangement. Our DFT code then relaxed all but the semiconductor's middle in r²SCAN (PAW, 480 eV). A barrier joins r²SCAN's Fermi level to the bulk's HSE06 band edges through the electrostatic potential in that middle, with spin–orbit coupling in the valence edge. It and the interface energy are means of the cell's two interfaces. The interface energy is against the bulk semiconductor and the strained contact, whose strain energy is the learned potential's, at the chemical potentials given, which are in the middle of any range that is left free, and against the pure element for any added atoms. That with no reservoir has each cell at the potentials that favour it least, of those that the two crystals allow with the difference between the two mixed elements held as given. A relaxation has settled once its forces are under 0.12 eV/Å and the next step promises under 0.03 eV, or once they are under 0.35 eV/Å and two steps have gained under 0.03 eV.", "check_against_measurements": {"summary": "The calculated electron barriers were compared with 84 published values, for cleanly laid metals and a few silicides on 16 semiconductors, and their difference between two semiconductors under one contact was 0.42 eV off (root mean square), or 0.38 eV without two partly finished cases. Diamond, SiC, GaN and ZnO were then set aside, as their barriers had been 0.6 to 1.2 eV off in separate checks of changing the contact, and on the other eleven it was 0.30 eV off, against 0.58 eV for predicting none, with barriers that were 0.16 eV too low on average, and nearly 0.4 eV on ZnS, ZnTe and CdTe. The difference between two contacts on one III–V crystal was worse than predicting none, and so was that between two nitrides or other such compounds on Si or Ge. On Ge, counting a later comparison, six of the seven contacts that were calculated under 0.35 eV measure 0.49 to 0.60. The ordered alloys, InAs, GaSb, AlSb, AlP, BP, BAs, BeTe, CdSe, the polar faces of CdS, compound contacts on any of these but Si and Ge, hole barriers, interface energies and the effect of changing the face are unchecked.", "properties": {"electron barrier": {"bar": "missed, with an error in a change of 0.42 eV, against a bar of 0.40 and 1.50 for predicting no change, once two partly finished cases are counted", "least_change_taken_as_resolved": "0.45 eV"}}, "failed": {"a barrier's change between two contacts on one III–V crystal": "an error in a change of 0.22 eV, against a bar of 0.40 and 0.17 for predicting no change", "a barrier's change between two nitrides or other such compounds on Si or Ge": "an error in a change of 0.36 eV, against a bar of 0.40 and 0.26 for predicting no change"}}, "known_limit": "Where our DFT code holds a lanthanide's 4f shell in the core, it uses pslibrary's PAW files with an added f projector. That projector was set by agreement with VASP, so a repeat in VASP isn't wholly independent.", "notes": ["arsenic's chemical potential is against its layers as r²SCAN relaxed them, which lie much further apart than in grey arsenic", "the 4f electrons of Lu are held in the core, as for a trivalent atom", "every interface is clean and at 0 K; the search lets the outer 3 to 4 Å of each crystal mix, which for a reactive metal can take up most or all of the contact, as that may be only 11 Å thick", "the search is short and can miss the lowest arrangement, and the barriers have no image lowering or band bending", "the k-mesh is shifted to leave out the zone's centre, so states at a band's very edge aren't sampled; a negative barrier means that the Fermi level lies in the band, and its size is rough", "VASP supplied the band edges' small steps from the k-mesh to the true extrema, and the spin–orbit shift", "the two mixed elements' chemical potentials differ as the energies of formation of GaAs and GaP do, or as nearly as the contact allows", "Ga₂AsP is an ordered crystal, which stands for the alloy with equal parts"], "caution": "Some of these results are doubtful; see the notes after them.", "electron_barrier_eV": 1.07, "hole_barrier_eV": 0.74, "hse06_band_gap_eV": 1.81, "interface_energy_J_per_m2": -0.18, "interface_energy_with_no_reservoir_J_per_m2": 0.68, "values_are": "means over the cells", "cells_without_a_result": 0, "barrier_standard_error_eV": 0.4, "barrier_standard_error_is": "from these cells' scatter", "chemical_potentials_against_the_elements_eV": {"Ga": -0.44, "As": -0.44, "P": -0.59, "Lu": -0.87, "Si": -0.52}, "cells": [{"contact_face": "(11-20)", "contact_strains_percent": [5.6, -3.2], "area_angstrom2": 92.7, "formula": "As31Ga54Lu31P30Si38", "electron_barrier_eV": 0.67, "hole_barrier_eV": 1.14, "interface_energy_J_per_m2": -0.23, "rough_electron_barriers_at_the_semiconductors_upper_and_lower_faces_from_the_field_in_its_middle_eV": [1.12, 0.22], "k_mesh": [4, 2, 1], "largest_force_eV_per_angstrom": 0.112, "relaxation_settled": true, "thickest_mixed_layer_angstrom": 3.8, "contact_atoms": 69, "contact_atoms_over_3.6_angstrom_from_the_semiconductors": 44, "structure_from_the_learned_potential": {"lattice_angstrom": [[0.0, 7.861, 0.0], [-11.791, 0.0, 0.0], [2.061, -3.928, 41.38]], "species": ["Si", "Lu", "Lu", "Lu", "Lu", "Si", "Si", "Si", "Si", "Si", "Si", "Si", "Lu", "Lu", "Lu", "Lu", "Lu", "Lu", "P", "P", "P", "P", "P", "P", "Ga", "Ga", "Ga", "Ga", "Ga", "Ga", "As", "As", "As", "As", "As", "As", "Ga", "Ga", "Ga", "Ga", "Ga", "Ga", "P", "P", "P", "P", "P", "P", "Ga", "Ga", "Ga", "Ga", "Ga", "Ga", "As", "As", "As", "As", "As", "As", "Ga", "Ga", "Ga", "Ga", "Ga", "Ga", "P", "P", "P", "P", "P", "P", "Ga", "Ga", "Ga", "Ga", "Ga", "Ga", "As", "As", "As", "As", "As", "As", "Ga", "Ga", "Ga", "Ga", "Ga", "Ga", "P", "P", "P", "P", "P", "P", "Ga", "Ga", "Ga", "Ga", "Ga", "Ga", "As", "As", "As", "As", "As", "As", "Ga", "Ga", "Ga", "Ga", "Ga", "Ga", "P", "P", "P", "P", "P", "P", "Ga", "Ga", "Ga", "Ga", "Ga", "Ga", "Lu", "As", "As", "As", "As", "As", "As", "Lu", "Lu", "Lu", "Lu", "Lu", "Lu", "As", "Si", "Si", "Si", "Si", "Si", "Si", "Si", "Si", "Si", "Si", "Lu", "Lu", "Lu", "Lu", "Lu", "Lu", "Si", "Si", "Si", "Si", "Si", "Si", "Si", "Si", "Si", "Si", "Lu", "Lu", "Lu", "Lu", "Lu", "Lu", "Si", "Si", "Si", "Si", "Si", "Si", "Si", "Si", "Si", "Si", "Lu", "Lu"], "cartesian_positions_angstrom": [[-0.046, 7.858, -15.984], [-2.012, 1.942, -16.897], [-2.012, 5.906, -16.893], [-9.756, 5.883, -16.886], [-9.757, 1.965, -16.883], [0.057, 3.927, -16.008], [-3.982, 7.858, -15.733], [-7.792, 3.928, -15.725], [-7.546, 7.858, -15.666], [-4.236, 3.929, -15.666], [-9.816, 7.855, -14.826], [-1.959, 3.923, -14.84], [0.005, 5.89, -13.84], [0.009, 1.965, -13.841], [-3.91, 1.938, -13.688], [-3.908, 5.918, -13.687], [-7.866, 1.986, -13.683], [-7.864, 5.87, -13.683], [-1.936, 7.859, -12.791], [-5.895, 7.86, -12.789], [-5.889, 3.929, -12.793], [-9.855, 3.929, -12.788], [-9.789, 7.865, -12.525], [-2.0, 3.934, -12.534], [-3.926, 7.859, -11.212], [-0.139, 7.86, -11.179], [-7.865, 3.928, -11.213], [-4.119, 3.929, -11.139], [-7.672, 7.862, -11.137], [-11.656, 3.93, -11.177], [-3.934, 5.908, -9.761], [-3.933, 1.949, -9.762], [-11.791, 5.895, -9.765], [-11.792, 1.964, -9.766], [-7.857, 5.88, -9.761], [-7.856, 1.978, -9.759], [-5.894, 5.894, -8.29], [-1.962, 5.884, -8.3], [-1.962, 1.973, -8.3], [-9.83, 1.954, -8.3], [-5.894, 1.964, -8.289], [-9.83, 5.904, -8.3], [-9.823, 7.859, -6.971], [-9.825, 3.928, -6.986], [-5.9, 7.859, -6.972], [-5.893, 3.929, -6.97], [-1.966, 7.859, -6.985], [-1.967, 3.928, -6.972], [-7.861, 7.862, -5.61], [-7.861, 3.931, -5.61], [-3.93, 7.862, -5.61], [-3.93, 3.931, -5.61], [0.0, 0.0, -5.61], [0.0, 3.931, -5.61], [-7.861, 1.965, -4.171], [-7.861, 5.896, -4.171], [-3.93, 1.965, -4.171], [-3.93, 5.896, -4.171], [-11.791, 1.965, -4.171], [-11.791, 5.896, -4.171], [-9.826, 1.965, -2.731], [-9.826, 5.896, -2.731], [-5.896, 1.965, -2.731], [-5.896, 5.896, -2.731], [-1.965, 1.965, -2.731], [-1.965, 5.896, -2.731], [-9.826, 7.862, -1.39], [-9.826, 3.931, -1.39], [-5.896, 7.862, -1.39], [-5.896, 3.931, -1.39], [-1.965, 7.862, -1.39], [-1.965, 3.931, -1.39], [-7.861, 7.862, -0.048], [-7.861, 3.931, -0.048], [-3.93, 7.862, -0.048], [-3.93, 3.931, -0.048], [0.0, 0.0, -0.048], [0.0, 3.931, -0.048], [-7.861, 1.965, 1.39], [-7.861, 5.896, 1.39], [-3.93, 1.965, 1.39], [-3.93, 5.896, 1.39], [-11.791, 1.965, 1.39], [-11.791, 5.896, 1.39], [-9.826, 1.965, 2.83], [-9.826, 5.896, 2.83], [-5.896, 1.965, 2.83], [-5.896, 5.896, 2.83], [-1.965, 1.965, 2.83], [-1.965, 5.896, 2.83], [-9.826, 7.862, 4.172], [-9.826, 3.931, 4.172], [-5.896, 7.862, 4.172], [-5.896, 3.931, 4.172], [-1.965, 7.862, 4.172], [-1.965, 3.931, 4.172], [-7.861, 7.862, 5.513], [-7.861, 3.931, 5.513], [-3.93, 7.862, 5.513], [-3.93, 3.931, 5.513], [0.0, 0.0, 5.513], [0.0, 3.931, 5.513], [-7.868, 1.963, 6.94], [-7.9, 5.897, 6.956], [-3.885, 1.962, 6.961], [-3.909, 5.896, 6.962], [-11.774, 1.962, 6.966], [-11.832, 5.9, 6.934], [-5.882, 1.951, 8.316], [-5.903, 5.899, 8.326], [-9.897, 5.918, 8.378], [-9.803, 1.962, 8.416], [-1.931, 1.966, 8.44], [-1.958, 5.893, 8.445], [-9.859, 3.952, 9.719], [-5.857, 3.926, 9.74], [-1.93, 0.001, 9.772], [-1.922, 3.926, 9.778], [-9.817, -0.004, 9.766], [-5.885, 7.843, 9.772], [-7.936, 4.684, 10.882], [-7.937, 7.116, 11.06], [-3.838, 7.796, 11.166], [-11.764, 7.86, 11.165], [-11.76, 3.932, 11.187], [-3.83, 3.986, 11.169], [-6.572, 1.954, 11.555], [-11.63, 5.907, 12.585], [-11.715, 1.952, 12.592], [-4.025, 1.962, 12.584], [-3.927, 5.889, 12.627], [-7.736, 3.892, 13.24], [-7.678, 0.032, 13.464], [-9.632, 1.96, 14.494], [-9.614, 5.888, 14.519], [-1.87, 5.907, 14.603], [-1.918, 1.96, 14.638], [-5.838, 5.888, 14.634], [-5.789, 1.976, 14.83], [0.106, 3.922, 15.192], [-3.817, 3.94, 15.597], [-11.682, 0.0, 15.549], [-3.837, 7.85, 15.601], [-7.692, 3.927, 15.778], [-9.542, 0.002, 16.629], [-9.783, 3.922, 16.756], [-5.892, 7.84, 16.843], [-1.875, 3.932, 16.993], [-1.846, 7.859, 16.917], [-5.724, 3.942, 17.028], [-3.818, 1.942, 17.864], [-3.815, 5.913, 17.859], [-7.752, 1.961, 17.932], [-7.76, 5.891, 17.924], [-11.677, 1.963, 17.848], [-11.676, 5.895, 17.853], [-9.727, 3.928, 19.052], [-9.746, 7.86, 18.962], [-2.505, 3.927, 19.384], [-2.363, 7.856, 19.286], [-5.182, 3.932, 19.378], [-5.412, 7.852, 19.214], [-7.573, 3.928, 20.059], [-7.668, 7.856, 20.095], [-11.884, 3.928, 20.021], [-11.833, 7.86, 20.051], [-9.729, 1.964, 21.129], [-9.731, 5.89, 21.129], [-1.791, 1.95, 21.245], [-1.791, 5.902, 21.248], [-5.859, 1.952, 21.252], [-5.858, 5.901, 21.256], [-3.83, 3.929, 21.901], [-3.813, 7.86, 21.929], [-8.025, 3.928, 22.416], [-8.054, 7.858, 22.433], [-11.458, 3.926, 22.372], [-11.389, 7.859, 22.422], [-1.881, 3.927, 23.347], [-1.842, 7.86, 23.371], [-5.803, 3.928, 23.374], [-5.78, 7.858, 23.353], [-3.827, 1.961, 24.358], [-3.825, 5.895, 24.358]]}, "structure_relaxed_in_r2scan": {"lattice_angstrom": [[0.0, 7.861, 0.0], [-11.791, 0.0, 0.0], [2.067, -3.938, 41.376]], "species": ["Si", "Lu", "Lu", "Lu", "Lu", "Si", "Si", "Si", "Si", "Si", "Si", "Si", "Lu", "Lu", "Lu", "Lu", "Lu", "Lu", "P", "P", "P", "P", "P", "P", "Ga", "Ga", "Ga", "Ga", "Ga", "Ga", "As", "As", "As", "As", "As", "As", "Ga", "Ga", "Ga", "Ga", "Ga", "Ga", "P", "P", "P", "P", "P", "P", "Ga", "Ga", "Ga", "Ga", "Ga", "Ga", "As", "As", "As", "As", "As", "As", "Ga", "Ga", "Ga", "Ga", "Ga", "Ga", "P", "P", "P", "P", "P", "P", "Ga", "Ga", "Ga", "Ga", "Ga", "Ga", "As", "As", "As", "As", "As", "As", "Ga", "Ga", "Ga", "Ga", "Ga", "Ga", "P", "P", "P", "P", "P", "P", "Ga", "Ga", "Ga", "Ga", "Ga", "Ga", "As", "As", "As", "As", "As", "As", "Ga", "Ga", "Ga", "Ga", "Ga", "Ga", "P", "P", "P", "P", "P", "P", "Ga", "Ga", "Ga", "Ga", "Ga", "Ga", "Lu", "As", "As", "As", "As", "As", "As", "Lu", "Lu", "Lu", "Lu", "Lu", "Lu", "As", "Si", "Si", "Si", "Si", "Si", "Si", "Si", "Si", "Si", "Si", "Lu", "Lu", "Lu", "Lu", "Lu", "Lu", "Si", "Si", "Si", "Si", "Si", "Si", "Si", "Si", "Si", "Si", "Lu", "Lu", "Lu", "Lu", "Lu", "Lu", "Si", "Si", "Si", "Si", "Si", "Si", "Si", "Si", "Si", "Si", "Lu", "Lu"], "cartesian_positions_angstrom": [[-0.079, 7.863, -15.968], [-2.04, 1.961, -16.876], [-2.042, 5.904, -16.877], [-9.723, 5.908, -16.866], [-9.723, 1.958, -16.865], [0.1, 3.932, -15.981], [-3.976, 7.863, -15.711], [-7.793, 3.932, -15.706], [-7.539, 7.863, -15.666], [-4.235, 3.932, -15.66], [-9.825, 7.862, -14.829], [-1.946, 3.933, -14.84], [0.011, 5.899, -13.844], [0.011, 1.966, -13.844], [-3.877, 1.965, -13.672], [-3.877, 5.9, -13.672], [-7.901, 1.963, -13.67], [-7.901, 5.902, -13.671], [-1.969, 7.863, -12.742], [-5.868, 7.863, -12.75], [-5.916, 3.932, -12.756], [-9.812, 3.933, -12.737], [-9.784, 7.863, -12.506], [-2.021, 3.933, -12.515], [-3.918, 7.863, -11.201], [-0.126, 7.864, -11.202], [-7.864, 3.933, -11.203], [-4.117, 3.933, -11.15], [-7.677, 7.863, -11.151], [-11.664, 3.932, -11.208], [-3.94, 5.907, -9.744], [-3.94, 1.958, -9.744], [-11.793, 5.896, -9.765], [-11.793, 1.969, -9.765], [-7.85, 5.889, -9.745], [-7.85, 1.976, -9.746], [-5.896, 5.898, -8.288], [-1.961, 5.884, -8.308], [-1.961, 1.98, -8.308], [-9.831, 1.956, -8.31], [-5.896, 1.966, -8.288], [-9.831, 5.908, -8.311], [-9.825, 7.862, -6.962], [-9.825, 3.932, -6.976], [-5.899, 7.862, -6.955], [-5.892, 3.932, -6.956], [-1.965, 7.862, -6.976], [-1.967, 3.932, -6.959], [-7.861, 7.862, -5.61], [-7.861, 3.931, -5.61], [-3.93, 7.862, -5.61], [-3.93, 3.931, -5.61], [0.0, 0.0, -5.61], [0.0, 3.931, -5.61], [-7.861, 1.965, -4.171], [-7.861, 5.896, -4.171], [-3.93, 1.965, -4.171], [-3.93, 5.896, -4.171], [-11.791, 1.965, -4.171], [-11.791, 5.896, -4.171], [-9.826, 1.965, -2.731], [-9.826, 5.896, -2.731], [-5.896, 1.965, -2.731], [-5.896, 5.896, -2.731], [-1.965, 1.965, -2.731], [-1.965, 5.896, -2.731], [-9.826, 7.862, -1.39], [-9.826, 3.931, -1.39], [-5.896, 7.862, -1.39], [-5.896, 3.931, -1.39], [-1.965, 7.862, -1.39], [-1.965, 3.931, -1.39], [-7.861, 7.862, -0.048], [-7.861, 3.931, -0.048], [-3.93, 7.862, -0.048], [-3.93, 3.931, -0.048], [0.0, 0.0, -0.048], [0.0, 3.931, -0.048], [-7.861, 1.965, 1.39], [-7.861, 5.896, 1.39], [-3.93, 1.965, 1.39], [-3.93, 5.896, 1.39], [-11.791, 1.965, 1.39], [-11.791, 5.896, 1.39], [-9.826, 1.965, 2.83], [-9.826, 5.896, 2.83], [-5.896, 1.965, 2.83], [-5.896, 5.896, 2.83], [-1.965, 1.965, 2.83], [-1.965, 5.896, 2.83], [-9.826, 7.862, 4.172], [-9.826, 3.931, 4.172], [-5.896, 7.862, 4.172], [-5.896, 3.931, 4.172], [-1.965, 7.862, 4.172], [-1.965, 3.931, 4.172], [-7.861, 7.862, 5.513], [-7.861, 3.931, 5.513], [-3.93, 7.862, 5.513], [-3.93, 3.931, 5.513], [0.0, 0.0, 5.513], [0.0, 3.931, 5.513], [-7.874, 1.964, 6.936], [-7.902, 5.899, 6.951], [-3.887, 1.961, 6.956], [-3.901, 5.899, 6.951], [-11.772, 1.961, 6.958], [-11.833, 5.903, 6.928], [-5.89, 1.95, 8.324], [-5.897, 5.901, 8.325], [-9.901, 5.925, 8.388], [-9.806, 1.963, 8.432], [-1.928, 1.96, 8.442], [-1.956, 5.896, 8.453], [-9.874, 3.956, 9.703], [-5.865, 3.928, 9.709], [-1.925, 0.002, 9.775], [-1.925, 3.923, 9.766], [-9.825, 0.002, 9.77], [-5.893, 7.844, 9.753], [-7.94, 4.652, 10.879], [-7.932, 7.103, 11.062], [-3.864, 7.799, 11.142], [-11.758, 7.864, 11.198], [-11.764, 3.938, 11.194], [-3.854, 3.981, 11.138], [-6.559, 1.971, 11.562], [-11.622, 5.898, 12.597], [-11.699, 1.972, 12.596], [-4.013, 1.964, 12.555], [-3.973, 5.884, 12.589], [-7.725, 3.893, 13.249], [-7.699, 0.032, 13.478], [-9.638, 1.987, 14.542], [-9.602, 5.863, 14.569], [-1.909, 5.902, 14.56], [-1.938, 1.966, 14.604], [-5.865, 5.894, 14.652], [-5.814, 1.98, 14.821], [-0.049, 3.93, 15.384], [-3.779, 3.943, 15.663], [-11.712, -0.001, 15.525], [-3.813, 7.847, 15.613], [-7.656, 3.918, 15.784], [-9.569, -0.001, 16.671], [-9.745, 3.914, 16.765], [-5.889, 7.84, 16.88], [-1.871, 3.928, 17.076], [-1.823, 7.858, 16.884], [-5.704, 3.94, 17.035], [-3.803, 1.935, 17.859], [-3.799, 5.918, 17.856], [-7.737, 1.982, 17.951], [-7.749, 5.859, 17.94], [-11.635, 1.941, 17.854], [-11.63, 5.907, 17.848], [-9.735, 3.922, 19.073], [-9.706, 7.854, 18.99], [-2.626, 3.926, 19.452], [-2.292, 7.856, 19.251], [-5.194, 3.926, 19.366], [-5.36, 7.85, 19.254], [-7.57, 3.926, 20.046], [-7.631, 7.853, 20.075], [-11.914, 3.926, 19.956], [-11.794, 7.855, 20.052], [-9.725, 1.968, 21.112], [-9.727, 5.88, 21.112], [-1.751, 1.949, 21.255], [-1.749, 5.901, 21.256], [-5.872, 1.945, 21.276], [-5.874, 5.904, 21.278], [-3.804, 3.925, 21.919], [-3.81, 7.856, 21.942], [-7.962, 3.926, 22.385], [-7.997, 7.855, 22.418], [-11.5, 3.924, 22.337], [-11.399, 7.855, 22.407], [-1.869, 3.926, 23.368], [-1.852, 7.856, 23.372], [-5.76, 3.925, 23.373], [-5.777, 7.856, 23.371], [-3.813, 1.96, 24.319], [-3.813, 5.89, 24.319]]}}, {"contact_face": "(11-20)", "contact_strains_percent": [5.6, -3.2], "area_angstrom2": 92.7, "formula": "As31Ga54Lu31P31Si40", "electron_barrier_eV": 1.47, "hole_barrier_eV": 0.34, "interface_energy_J_per_m2": -0.12, "rough_electron_barriers_at_the_semiconductors_upper_and_lower_faces_from_the_field_in_its_middle_eV": [1.16, 1.78], "k_mesh": [4, 2, 1], "largest_force_eV_per_angstrom": 0.118, "relaxation_settled": true, "thickest_mixed_layer_angstrom": 3.1, "contact_atoms": 71, "contact_atoms_over_3.6_angstrom_from_the_semiconductors": 40, "structure_from_the_learned_potential": {"lattice_angstrom": [[7.861, 0.0, 0.0], [0.0, 11.792, 0.0], [0.021, -3.868, 42.108]], "species": ["Si", "Si", "Si", "Si", "Si", "Si", "Si", "Si", "As", "Si", "Si", "Lu", "Lu", "Lu", "Lu", "Lu", "Lu", "P", "P", "P", "P", "P", "P", "Ga", "Ga", "Ga", "Ga", "Ga", "Ga", "As", "As", "As", "As", "As", "As", "Ga", "Ga", "Ga", "Ga", "Ga", "Ga", "P", "P", "P", "P", "P", "P", "Ga", "Ga", "Ga", "Ga", "Ga", "Ga", "As", "As", "As", "As", "As", "As", "Ga", "Ga", "Ga", "Ga", "Ga", "Ga", "P", "P", "P", "P", "P", "P", "Ga", "Ga", "Ga", "Ga", "Ga", "Ga", "As", "As", "As", "As", "As", "As", "Ga", "Ga", "Ga", "Ga", "Ga", "Ga", "P", "P", "P", "P", "P", "P", "Ga", "Ga", "Ga", "Ga", "Ga", "Ga", "As", "As", "As", "As", "As", "As", "Ga", "Ga", "Ga", "Ga", "Ga", "Ga", "P", "P", "P", "P", "P", "P", "Ga", "Ga", "Ga", "Ga", "Ga", "Ga", "Lu", "As", "As", "As", "As", "As", "As", "Lu", "Lu", "Lu", "Lu", "Lu", "Lu", "Si", "Si", "P", "Si", "Si", "Si", "Si", "Si", "Si", "Si", "Si", "Lu", "Lu", "Lu", "Lu", "Lu", "Lu", "Si", "Si", "Si", "Si", "Si", "Si", "Si", "Si", "Si", "Si", "Lu", "Lu", "Lu", "Lu", "Lu", "Lu", "Si", "Si", "Si", "Si", "Si", "Si", "Si", "Si", "Si", "Si", "Lu", "Lu", "Lu", "Lu", "Lu", "Lu"], "cartesian_positions_angstrom": [[3.867, 9.736, -18.012], [7.793, 9.799, -16.818], [3.856, 1.812, -16.456], [3.855, 6.082, -16.429], [7.793, 2.085, -16.477], [7.796, 5.714, -16.471], [3.863, 8.291, -15.666], [3.906, 3.936, -15.549], [3.868, 11.349, -15.54], [7.795, 7.842, -15.4], [7.795, 11.755, -15.404], [5.901, 9.802, -14.315], [1.831, 9.805, -14.307], [5.86, 5.81, -14.3], [1.858, 5.808, -14.292], [5.86, 2.037, -14.304], [1.851, 2.034, -14.295], [7.779, 3.918, -13.486], [3.781, 3.894, -13.32], [5.864, 7.784, -12.507], [5.872, 0.055, -12.508], [1.975, 7.784, -12.504], [1.958, 0.057, -12.501], [-0.012, 7.847, -11.202], [3.92, 11.798, -11.185], [7.844, 11.797, -11.198], [3.923, 7.858, -11.173], [7.291, 3.926, -11.148], [4.778, 3.937, -10.934], [7.846, 5.876, -9.759], [7.842, 1.978, -9.758], [7.854, 9.821, -9.749], [3.946, 1.972, -9.739], [3.948, 5.891, -9.73], [3.919, 9.83, -9.731], [1.958, 5.854, -8.331], [1.956, 2.006, -8.336], [5.894, 9.825, -8.32], [1.954, 9.826, -8.315], [5.904, 1.932, -8.286], [5.908, 5.927, -8.283], [5.897, -0.019, -6.936], [5.897, 3.929, -6.952], [5.898, 7.877, -6.935], [1.963, 11.807, -6.968], [1.963, 3.928, -6.938], [1.963, 7.844, -6.966], [0.0, 0.0, -5.61], [0.0, 3.931, -5.61], [0.0, 7.862, -5.61], [3.93, 11.792, -5.61], [3.93, 3.931, -5.61], [3.93, 7.862, -5.61], [0.0, 1.965, -4.171], [0.0, 5.896, -4.171], [0.0, 9.827, -4.171], [3.93, 1.965, -4.171], [3.93, 5.896, -4.171], [3.93, 9.827, -4.171], [5.896, 1.965, -2.731], [5.896, 5.896, -2.731], [5.896, 9.827, -2.731], [1.965, 1.965, -2.731], [1.965, 5.896, -2.731], [1.965, 9.827, -2.731], [5.896, 0.0, -1.39], [5.896, 3.931, -1.39], [5.896, 7.862, -1.39], [1.965, 11.792, -1.39], [1.965, 3.931, -1.39], [1.965, 7.862, -1.39], [0.0, 0.0, -0.048], [0.0, 3.931, -0.048], [0.0, 7.862, -0.048], [3.93, 11.792, -0.048], [3.93, 3.931, -0.048], [3.93, 7.862, -0.048], [0.0, 1.965, 1.39], [0.0, 5.896, 1.39], [0.0, 9.827, 1.39], [3.93, 1.965, 1.39], [3.93, 5.896, 1.39], [3.93, 9.827, 1.39], [5.896, 1.965, 2.83], [5.896, 5.896, 2.83], [5.896, 9.827, 2.83], [1.965, 1.965, 2.83], [1.965, 5.896, 2.83], [1.965, 9.827, 2.83], [5.896, 0.0, 4.172], [5.896, 3.931, 4.172], [5.896, 7.862, 4.172], [1.965, 11.792, 4.172], [1.965, 3.931, 4.172], [1.965, 7.862, 4.172], [0.0, 0.0, 5.513], [0.0, 3.931, 5.513], [0.0, 7.862, 5.513], [3.93, 11.792, 5.513], [3.93, 3.931, 5.513], [3.93, 7.862, 5.513], [-0.006, 1.965, 6.961], [0.021, 5.888, 6.945], [0.025, 9.833, 6.945], [3.931, 1.965, 6.966], [3.905, 5.887, 6.948], [3.907, 9.833, 6.951], [5.899, 9.965, 8.324], [5.894, 5.761, 8.324], [1.962, 5.85, 8.428], [1.962, 9.871, 8.433], [1.959, 1.966, 8.41], [5.896, 1.968, 8.423], [5.91, 7.86, 9.469], [1.968, 7.856, 9.76], [1.954, 0.015, 9.78], [1.953, 3.918, 9.781], [5.896, 0.017, 9.786], [5.9, 3.917, 9.79], [4.282, 7.874, 11.031], [7.535, 7.846, 11.039], [3.915, 3.889, 11.139], [3.915, 0.04, 11.142], [0.005, 0.033, 11.169], [0.009, 3.892, 11.177], [1.988, 7.863, 12.419], [3.965, 5.894, 12.579], [3.96, 9.841, 12.588], [7.808, 9.806, 12.598], [3.897, 1.965, 12.603], [7.829, 5.9, 12.625], [-0.02, 1.959, 12.648], [5.855, 5.942, 14.663], [5.834, 2.012, 14.597], [1.972, 2.007, 14.618], [5.866, 9.791, 14.668], [1.922, 9.928, 14.796], [1.992, 5.811, 14.825], [7.82, 3.923, 15.491], [7.802, 0.018, 15.513], [0.004, 7.91, 15.505], [3.92, 0.013, 15.511], [3.862, 7.812, 15.686], [3.927, 4.013, 15.735], [7.805, 5.914, 16.774], [7.808, 1.975, 16.868], [7.805, 9.878, 16.954], [3.899, 9.833, 16.869], [3.899, 1.989, 16.868], [1.935, 0.028, 17.836], [5.84, 0.025, 17.845], [1.904, 3.91, 17.897], [5.872, 3.926, 17.901], [1.897, 7.919, 17.902], [5.868, 7.91, 17.91], [3.881, 5.924, 18.59], [7.816, 5.937, 19.07], [3.889, 10.215, 19.22], [7.818, 10.485, 19.355], [3.89, 1.609, 19.236], [7.815, 1.523, 19.241], [3.889, 3.95, 20.006], [7.818, 3.813, 20.061], [3.886, 7.902, 20.003], [7.815, 8.08, 20.045], [1.957, 5.931, 21.116], [5.816, 5.932, 21.123], [1.937, 9.775, 21.221], [5.835, 9.776, 21.224], [1.926, 2.072, 21.219], [5.847, 2.072, 21.224], [3.886, 0.038, 21.754], [7.82, 0.019, 21.88], [3.887, 4.083, 22.368], [7.817, 4.271, 22.397], [3.886, 7.74, 22.369], [7.818, 7.581, 22.396], [3.884, 9.943, 23.332], [7.818, 9.842, 23.296], [3.886, 1.892, 23.347], [7.82, 1.991, 23.296], [1.91, 0.026, 24.381], [5.867, 0.024, 24.372], [1.873, 3.905, 24.478], [5.897, 3.901, 24.479], [1.904, 7.927, 24.481], [5.867, 7.93, 24.478]]}, "structure_relaxed_in_r2scan": {"lattice_angstrom": [[7.861, 0.0, 0.0], [0.0, 11.792, 0.0], [0.023, -3.891, 42.119]], "species": ["Si", "Si", "Si", "Si", "Si", "Si", "Si", "Si", "As", "Si", "Si", "Lu", "Lu", "Lu", "Lu", "Lu", "Lu", "P", "P", "P", "P", "P", "P", "Ga", "Ga", "Ga", "Ga", "Ga", "Ga", "As", "As", "As", "As", "As", "As", "Ga", "Ga", "Ga", "Ga", "Ga", "Ga", "P", "P", "P", "P", "P", "P", "Ga", "Ga", "Ga", "Ga", "Ga", "Ga", "As", "As", "As", "As", "As", "As", "Ga", "Ga", "Ga", "Ga", "Ga", "Ga", "P", "P", "P", "P", "P", "P", "Ga", "Ga", "Ga", "Ga", "Ga", "Ga", "As", "As", "As", "As", "As", "As", "Ga", "Ga", "Ga", "Ga", "Ga", "Ga", "P", "P", "P", "P", "P", "P", "Ga", "Ga", "Ga", "Ga", "Ga", "Ga", "As", "As", "As", "As", "As", "As", "Ga", "Ga", "Ga", "Ga", "Ga", "Ga", "P", "P", "P", "P", "P", "P", "Ga", "Ga", "Ga", "Ga", "Ga", "Ga", "Lu", "As", "As", "As", "As", "As", "As", "Lu", "Lu", "Lu", "Lu", "Lu", "Lu", "Si", "Si", "P", "Si", "Si", "Si", "Si", "Si", "Si", "Si", "Si", "Lu", "Lu", "Lu", "Lu", "Lu", "Lu", "Si", "Si", "Si", "Si", "Si", "Si", "Si", "Si", "Si", "Si", "Lu", "Lu", "Lu", "Lu", "Lu", "Lu", "Si", "Si", "Si", "Si", "Si", "Si", "Si", "Si", "Si", "Si", "Lu", "Lu", "Lu", "Lu", "Lu", "Lu"], "cartesian_positions_angstrom": [[3.873, 9.735, -18.108], [7.8, 9.803, -16.79], [3.852, 1.818, -16.426], [3.856, 6.092, -16.415], [7.791, 2.086, -16.455], [7.795, 5.738, -16.453], [3.87, 8.368, -15.769], [3.876, 3.939, -15.512], [3.875, 11.337, -15.611], [7.798, 7.862, -15.38], [7.8, 11.754, -15.386], [5.885, 9.812, -14.315], [1.861, 9.814, -14.31], [5.856, 5.764, -14.272], [1.854, 5.76, -14.25], [5.852, 2.079, -14.274], [1.856, 2.085, -14.248], [7.776, 3.92, -13.475], [3.775, 3.928, -13.288], [5.866, 7.782, -12.522], [5.874, 0.064, -12.517], [1.978, 7.788, -12.52], [1.962, 0.059, -12.511], [-0.008, 7.845, -11.212], [3.924, 11.793, -11.189], [7.849, 11.804, -11.202], [3.927, 7.86, -11.181], [7.273, 3.93, -11.133], [4.795, 3.929, -10.906], [7.856, 5.881, -9.756], [7.853, 1.98, -9.752], [7.851, 9.823, -9.76], [3.935, 1.968, -9.734], [3.936, 5.891, -9.732], [3.922, 9.829, -9.737], [1.958, 5.862, -8.315], [1.957, 1.999, -8.316], [5.895, 9.826, -8.313], [1.951, 9.826, -8.31], [5.905, 1.932, -8.279], [5.908, 5.93, -8.28], [5.897, -0.018, -6.938], [5.897, 3.931, -6.953], [5.897, 7.879, -6.938], [1.963, 11.803, -6.967], [1.963, 3.931, -6.941], [1.963, 7.851, -6.966], [0.0, 0.0, -5.61], [0.0, 3.931, -5.61], [0.0, 7.862, -5.61], [3.93, 11.792, -5.61], [3.93, 3.931, -5.61], [3.93, 7.862, -5.61], [0.0, 1.965, -4.171], [0.0, 5.896, -4.171], [0.0, 9.827, -4.171], [3.93, 1.965, -4.171], [3.93, 5.896, -4.171], [3.93, 9.827, -4.171], [5.896, 1.965, -2.731], [5.896, 5.896, -2.731], [5.896, 9.827, -2.731], [1.965, 1.965, -2.731], [1.965, 5.896, -2.731], [1.965, 9.827, -2.731], [5.896, 0.0, -1.39], [5.896, 3.931, -1.39], [5.896, 7.862, -1.39], [1.965, 11.792, -1.39], [1.965, 3.931, -1.39], [1.965, 7.862, -1.39], [0.0, 0.0, -0.048], [0.0, 3.931, -0.048], [0.0, 7.862, -0.048], [3.93, 11.792, -0.048], [3.93, 3.931, -0.048], [3.93, 7.862, -0.048], [0.0, 1.965, 1.39], [0.0, 5.896, 1.39], [0.0, 9.827, 1.39], [3.93, 1.965, 1.39], [3.93, 5.896, 1.39], [3.93, 9.827, 1.39], [5.896, 1.965, 2.83], [5.896, 5.896, 2.83], [5.896, 9.827, 2.83], [1.965, 1.965, 2.83], [1.965, 5.896, 2.83], [1.965, 9.827, 2.83], [5.896, 0.0, 4.172], [5.896, 3.931, 4.172], [5.896, 7.862, 4.172], [1.965, 11.792, 4.172], [1.965, 3.931, 4.172], [1.965, 7.862, 4.172], [0.0, 0.0, 5.513], [0.0, 3.931, 5.513], [0.0, 7.862, 5.513], [3.93, 11.792, 5.513], [3.93, 3.931, 5.513], [3.93, 7.862, 5.513], [-0.006, 1.968, 6.969], [0.024, 5.889, 6.949], [0.025, 9.836, 6.95], [3.933, 1.968, 6.975], [3.906, 5.887, 6.95], [3.907, 9.838, 6.954], [5.899, 9.974, 8.324], [5.896, 5.76, 8.321], [1.965, 5.852, 8.427], [1.964, 9.879, 8.432], [1.959, 1.973, 8.414], [5.898, 1.975, 8.434], [5.905, 7.865, 9.451], [1.981, 7.864, 9.74], [1.955, 0.024, 9.784], [1.959, 3.925, 9.787], [5.9, 0.023, 9.799], [5.9, 3.93, 9.804], [4.285, 7.871, 11.023], [7.557, 7.86, 10.991], [3.916, 3.914, 11.156], [3.914, 0.044, 11.142], [0.009, 0.042, 11.175], [0.013, 3.919, 11.179], [1.987, 7.865, 12.394], [3.97, 5.917, 12.6], [3.959, 9.838, 12.574], [7.809, 9.795, 12.574], [3.899, 1.976, 12.604], [7.822, 5.944, 12.612], [-0.021, 1.988, 12.643], [5.887, 5.939, 14.662], [5.837, 1.975, 14.578], [1.969, 1.971, 14.594], [5.87, 9.812, 14.631], [1.921, 9.956, 14.738], [1.95, 5.822, 14.799], [7.814, 3.917, 15.511], [7.803, 0.0, 15.566], [0.008, 7.952, 15.533], [3.92, 0.003, 15.543], [3.857, 7.809, 15.637], [3.931, 4.016, 15.7], [7.813, 5.917, 16.803], [7.814, 1.981, 16.872], [7.818, 9.847, 16.974], [3.901, 9.797, 16.853], [3.898, 2.011, 16.846], [1.946, 0.009, 17.843], [5.836, 0.007, 17.847], [1.895, 3.938, 17.902], [5.883, 3.948, 17.907], [1.91, 7.883, 17.917], [5.867, 7.891, 17.911], [3.887, 5.921, 18.758], [7.818, 5.934, 19.123], [3.889, 10.193, 19.209], [7.823, 10.518, 19.379], [3.897, 1.63, 19.213], [7.82, 1.521, 19.234], [3.89, 3.91, 20.013], [7.821, 3.79, 20.031], [3.895, 7.922, 20.031], [7.815, 8.117, 20.003], [1.973, 5.92, 21.148], [5.807, 5.92, 21.153], [1.95, 9.754, 21.23], [5.832, 9.76, 21.232], [1.929, 2.048, 21.212], [5.854, 2.05, 21.218], [3.891, 0.017, 21.895], [7.821, -0.001, 21.841], [3.89, 4.05, 22.36], [7.82, 4.146, 22.362], [3.888, 7.747, 22.384], [7.822, 7.671, 22.352], [3.892, 9.901, 23.367], [7.822, 9.88, 23.325], [3.89, 1.901, 23.375], [7.821, 1.92, 23.325], [1.952, 0.016, 24.446], [5.825, 0.014, 24.448], [1.868, 3.869, 24.47], [5.914, 3.865, 24.471], [1.902, 7.928, 24.491], [5.88, 7.931, 24.487]]}}], "notes_on_the_results": {"notes": ["in cells 1 and 2 the two interfaces together are rich in the semiconductor's anions, as the search could choose among a face's endings and add atoms; a real contact with fewer to draw on could have another barrier", "at hole barriers under 0.13 eV the Fermi level is inside r²SCAN's own valence band, whose holes may hold the barrier up", "in all of its cells the two crystals have mixed, so the interface isn't abrupt: the barrier there is that of the mixed layer found, and not of the contact's own crystal and face, and the interface energy includes the heat of that reaction, as far as this thin cell and short search let it go", "the search could add or remove atoms at the chemical potentials given, as if from a reservoir, and the interface energy includes what that gained; had the two crystals been their only source, with pure elements left over or the alloy's proportions shifted, the same cells would give 0.68 J/m², or less if those elements reacted in turn", "along (001) this ordered alloy is a stack of pure planes, and the search tried only three of each face's four endings, so which parent compound's layer meets the contact, and a surplus of up to a plane, may come from that limit or from only a slight preference"]}, "run_times": ["structure search with the learned potential PET-MAD, 2 runs (184 to 187 atoms): 434 to 805 s each on 16 vCPUs (AMD EPYC, Intel Xeon).", "r²SCAN relaxation in our DFT code, 2 runs (184 to 187 atoms): 3,142 to 3,639 s each on 16 vCPUs (Intel Xeon).", "r²SCAN single point in our DFT code, 2 runs (184 to 187 atoms): 328 to 740 s each on 60 vCPUs (AMD EPYC, Intel Xeon)."]}